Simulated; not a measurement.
{"molecule": "LaCl2(NiPr2)", "what": "The cross section and rate for the ionisation of dichloro(diisopropylamido)lanthanum by electrons, with its polarisability, in the gas", "formula": "C6H14Cl2LaN", "ligands": {"NiPr2": "diisopropylamido"}, "about": "Each species is calculated as one molecule in vacuum, in its lowest form found. Molecules are chosen to fill series, and some have never been made.", "note": "LaCl2(NiPr2) has 2 further La–C contacts at a bonding distance (3.07 Å).", "series": ["The ions of MCl2(NiPr2), in the gas", "The ions of LaCl2X, in the gas"], "method": {"structure": "The lowest form found of the neutral, a singlet, from starts that the learned potential OrbMol-v2 proposed. It was relaxed in ωB97X-D3(BJ), in PySCF.", "cross_section": "The binary-encounter-Bethe (BEB) model of Kim and Rudd (Phys. Rev. A 50, 3954), a formula with no fitted constant, on the binding and kinetic energies of Hartree–Fock orbitals from PySCF 2.15.1. Those are in def2-TZVP. The level with the largest share (99%) of the orbital that ωB97X-D3(BJ)'s ion lacks is moved to ωB97M-V's vertical ionisation energy, as is any that lies above that, and the others keep Hartree–Fock's energies, which are often too deep. The rates depend strongly on those levels, so they're rougher than the peak. It's the total over all the ions that a collision gives, but leaves out excitation followed by autoionisation. Orbitals of like energies are listed together. Atoms beyond Ne have that basis uncontracted, and SBKJC core potentials, after Huo and Kim (Chem. Phys. Lett. 319, 576). Ionisation from those cores is left out.", "on_G₀W₀'s_levels": "The same sum, on ωB97X-D3(BJ)'s orbitals in that basis, with their binding energies from PySCF's G₀W₀ (density-fitted, by analytic continuation), and with no level moved. Each estimates a band of the photoelectron spectrum, without spin–orbit coupling, though beyond about 20 eV a real band often breaks up into satellites. Levels that DFT puts deeper than 40 eV only keep DFT's energies, and are marked so. A level's make-up is Löwdin's, in the free atoms' orbitals.", "dipole_and_polarisability": "ωB97M-V without its VV10 term, in PySCF, with all electrons in x2c-TZVPPall and diffuse functions. The polarisability is the electronic part alone, from the dipole in small static fields."}, "checks_against_measurements": ["On 1 measured peak cross section of a transition metal's compound, BEB on Hartree–Fock's levels is off by 0.30 Å² (2.0%), but that is too few to judge. BEB on G₀W₀'s levels is off by 9.7%.", "The rates, and the cross sections away from the peak, aren't checked.", "On 23 measured first photoelectron bands of transition metals' compounds (mostly closed shells), G₀W₀ is off by a mean of 0.25 eV (2.6%) and at most 0.7 eV, which passes the limit of 5% that was set beforehand. Their deeper levels aren't checked.", "On 16 measured polarisabilities (of hydrides, halides, three metallocenes and OsO4), ωB97M-V is off by a mean of 0.31 Å³ (3.6%), which passes the limit of 6% that was set beforehand, as do its trends. It had no case like this one, so this counts as unchecked."], "vertical_ionisation_energy_eV": {"ωB97M-V": 7.88, "PBE0-D3(BJ)": 7.7, "r²SCAN-D4": 7.62, "B2GP-PLYP-D3(BJ)": 7.9}, "Hartree–Fock_orbitals_[binding_eV,kinetic_eV,electrons]": [[9.2, 40.5, 2, "moved to the ionisation energy"], [11.0, 37.9, 2], [11.5, 22.7, 4], [11.7, 22.3, 2], [11.8, 26.7, 2], [12.0, 23.4, 2], [12.4, 23.5, 2], [13.1, 38.9, 2], [13.4, 31.6, 2], [14.0, 30.5, 4], [14.2, 33.3, 2], [15.2, 27.2, 4], [15.5, 28.6, 2], [15.9, 27.6, 2], [16.4, 28.6, 2], [17.3, 26.6, 4], [18.4, 26.4, 2], [20.3, 35.4, 2], [22.4, 36.3, 2], [25.7, 35.2, 4], [26.3, 21.4, 2], [26.7, 36.7, 2], [27.4, 21.0, 2], [28.4, 26.5, 2], [29.0, 22.9, 2], [29.5, 30.1, 2], [29.9, 20.9, 2], [32.9, 41.0, 2], [49.2, 17.0, 2], [306.1, 435.9, 12], [422.0, 601.9, 2]], "BEB_cross_section_Å²": {"8 eV": 0.0224, "10 eV": 0.43, "12 eV": 1.09, "15 eV": 4.09, "20 eV": 10.4, "30 eV": 19.3, "50 eV": 27.0, "70 eV": 28.6, "100 eV": 27.8, "200 eV": 21.9, "500 eV": 12.7, "1000 eV": 7.7}, "its_peak": {"eV": 74, "Å²": 28.7}, "BEB_rate_coefficient_for_Maxwellian_electrons_m³_per_s": {"kT = 2 eV": {"value": 8e-16, "with_the_methods'_highest_and_lowest_ionisation_energies": [7.9e-16, 8.8e-16]}, "kT = 3 eV": {"value": 5.9e-15, "with_the_methods'_highest_and_lowest_ionisation_energies": [5.9e-15, 6.2e-15]}, "kT = 5 eV": {"value": 3.8e-14, "with_the_methods'_highest_and_lowest_ionisation_energies": [3.8e-14, 3.9e-14]}, "kT = 10 eV": {"value": 2e-13, "with_the_methods'_highest_and_lowest_ionisation_energies": [2e-13, 2e-13]}}, "on_G₀W₀'s_levels": {"G₀W₀_levels_[binding_eV,kinetic_eV,electrons,make-up]": [[8.1, 41.2, 2, "66% N 2p"], [10.0, 39.4, 2, "34% N 2p, 32% Cl 3p"], [10.7, 22.9, 4, "96% Cl 3p"], [10.9, 24.6, 4, "76% Cl 3p"], [11.1, 23.5, 2, "84% Cl 3p"], [11.5, 23.5, 2, "85% Cl 3p"], [12.2, 39.4, 2, "65% C 2p"], [12.6, 32.2, 2, "59% C 2p, 33% H 1s"], [13.1, 31.1, 4, "55% C 2p, 36% H 1s"], [13.3, 34.2, 2, "59% C 2p, 28% H 1s"], [14.3, 28.4, 6, "61% C 2p, 33% H 1s"], [15.1, 28.9, 4, "60% C 2p, 29% H 1s"], [16.1, 27.1, 4, "65% C 2p, 25% H 1s"], [16.9, 26.8, 2, "60% C 2p, 20% H 1s"], [18.3, 35.7, 2, "42% C 2p, 27% H 1s"], [20.0, 37.4, 2, "32% C 2s, 28% H 1s"], [22.5, 18.9, 2, "77% Cl 3s"], [22.7, 36.5, 4, "45% C 2s, 31% H 1s"], [23.0, 16.9, 2, "80% Cl 3s"], [23.3, 39.7, 2, "36% C 2s, 25% H 1s"], [25.4, 36.0, 2, "54% C 2s"], [25.8, 27.6, 2, "62% La 5p"], [26.3, 24.3, 2, "89% La 5p"], [26.5, 20.5, 2, "76% La 5p"], [28.0, 38.4, 2, "30% N 2s, 27% C 2s"], [44.4, 17.2, 2, "97% La 5s", "DFT's"], [280.1, 435.5, 12, "99% C 1s", "DFT's"], [391.1, 601.4, 2, "100% N 1s", "DFT's"]], "BEB_cross_section_Å²": {"10 eV": 0.351, "12 eV": 1.75, "15 eV": 5.67, "20 eV": 13.0, "30 eV": 23.1, "50 eV": 31.2, "70 eV": 32.6, "100 eV": 31.3, "200 eV": 24.4, "500 eV": 14.1, "1000 eV": 8.46}, "its_peak": {"eV": 70, "Å²": 32.6}, "BEB_rate_coefficient_for_Maxwellian_electrons_m³_per_s": {"kT = 2 eV": 1e-15, "kT = 3 eV": 7.7e-15, "kT = 5 eV": 4.8e-14, "kT = 10 eV": 2.4e-13}, "agreement": "Its first level, at 8.14 eV, is 3% above ωB97M-V's vertical ionisation energy. Its peak is 14% above that on Hartree–Fock's levels, and its rate at kT = 3 eV is 29% above theirs."}, "in_ωB97M-V": {"dipole_moment_D": 4.36, "mean_polarisability_Å³": 23.2}, "atoms_in_ωB97X-D3(BJ)_Å": "La 0.000 0.000 0.000; Cl -1.531 -1.947 -0.931; Cl 0.138 2.511 -0.827; C 3.461 0.563 2.487; C 2.832 -0.433 1.509; C 3.069 0.012 0.059; N 1.399 -0.582 1.673; C 0.869 -1.118 2.912; C -0.660 -1.010 2.825; C 1.290 -2.565 3.182; H 4.546 0.659 2.318; H 3.316 0.241 3.530; H 2.997 1.556 2.369; H 3.344 -1.409 1.637; H 2.668 -0.733 -0.659; H 4.137 0.111 -0.180; H 2.622 1.007 -0.138; H 1.190 -0.500 3.775; H -1.066 -1.644 2.012; H -0.978 0.043 2.681; H -1.157 -1.348 3.745; H 0.960 -3.218 2.357; H 2.384 -2.652 3.268; H 0.853 -2.940 4.122", "run_times": ["ωB97X-D3(BJ) relaxations of a neutral species, with its vibrations, and its single points in four functionals and with spin–orbit coupling, and its ions at that structure, its Hartree–Fock orbitals and its dipole in small fields, in PySCF (24 atoms): 1,462 s on 16 vCPUs (AMD EPYC).", "ωB97X-D3(BJ) single points of a neutral and its cation, with the neutral's Hartree–Fock orbitals and G0W0 levels, in PySCF (24 atoms): 263 s on 16 vCPUs (Intel Xeon)."]}